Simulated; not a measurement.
{"formula": "Ti6MnSe2", "space_group": "P-62m", "property": "orbital make-up of the electronic states", "method": {"name": "r²SCAN, with Löwdin's projections of the states", "program": "our DFT code", "known_error": "In our tests on 61 crystals, our DFT code and VASP agreed within 0.05 eV on a centre and 1 point on a share nine times in ten, but another choice of orbitals often changes a share by 10 to 60% of itself, and typically moves a centre by 0.1 eV, or by 0.3 for an early metal's d and 0.7 for a metal's p."}, "notes": ["Our DFT code projects the states on free atoms' orbitals, made orthogonal by Löwdin's method, and our own script averages over energy, so counts and shares are approximate.", "A shell's centre is the mean energy of the middle 80% of its filled states, over all its element's atoms, and its marks are the means around their 10% and 90% points. Its count includes its share of the bonds, so a formally empty shell has one too.", "Energies are from the Fermi level, and states are counted down to −12 eV, or −17 for Ti 3d and Se 4p. A shell may have gaps between its marks, so its centre is a mean and needn't be a level. Weight in a distant band can pull a mark far out, and the centre too.", "Densities of states are of both spins, and are converged to about 5%, except beside narrow peaks and in dips. Those at the Fermi level are averaged over about 0.1 eV, so beside a steep edge they take in its tail.", "The rest of the states lies in shells that aren't named, such as most elements' outer s, or in no orbital, as between the atoms. Most metals' empty p shells aren't projected on, so their neighbours' counts and shares take in part of that weight.", "These states are calculated without spin–orbit coupling, which would split Se 4p.", "The remaining notes are on the crystal's structure and ground state.", "r²SCAN can give a metal moments that are too large, or that the real one lacks, and can choose the wrong order."], "values": {"filled_shells": {"Ti 3d": {"electrons_per_atom": 3.0, "centre_eV": -1.63, "lower_mark_eV": -4.9, "upper_mark_eV": -0.3}, "Mn 3d": {"electrons_per_atom": 5.9, "centre_eV": -2.23, "lower_mark_eV": -3.0, "upper_mark_eV": -0.7}, "Se 4p": {"electrons_per_atom": 4.5, "centre_eV": -5.88, "lower_mark_eV": -7.1, "upper_mark_eV": -3.7}}, "states_at_the_fermi_level_per_eV_per_atom": 0.6, "mean_states_per_eV_per_atom_in_ranges_from_the_fermi_level": {"−1.5 to 0 eV": 0.97, "−0.3 to 0 eV": 0.73, "0 to 0.3 eV": 0.74, "0 to 1.5 eV": 1.01}, "shares_at_the_fermi_level_percent": {"Ti 3d": 83, "Mn 3d": 10, "Se 4p": 1, "the rest": 6}, "states_at_the_fermi_level_per_eV_per_atom_of_its_element": {"Ti 3d": 0.75, "Mn 3d": 0.52, "Se 4p": 0.032}}, "structure": {"cell": {"a": 6.926, "c": 3.401}, "sites": [["Ti", "3f", 0.4147, 0, 0], ["Ti", "3g", 0.7521, 0, 0.5], ["Mn", "1a", 0, 0, 0], ["Se", "2d", "1/3", "2/3", 0.5]], "relaxed_in": "r²SCAN", "starting_structure": "a calculated one from the Open Quantum Materials Database"}, "ground_state": {"method": "r²SCAN", "program": "our DFT code", "energy_above_hull_meV_per_atom": 33, "magnetic_order": "ferromagnetic"}, "notes_on_the_results": {"notes": ["Within 1.5 eV of the Fermi level the density of states, per eV and atom and averaged over about 0.1 eV, is highest (1.49) at the upper end of that range. Within 1.5 eV of the Fermi level it is lowest (0.60) at the Fermi level."]}, "run_times": {"this_property": ["Our DFT code, r²SCAN single point with density of states, 2 runs (9 atoms, 2,299-point k-mesh for the density of states, spin-polarised): 62 s (360 k-points) and 82 s (1,296 k-points) on 16 vCPUs (AMD EPYC)."]}}